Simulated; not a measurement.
{"property": "energy of a planar fault", "host": "SiC", "host_structure": "wurtzite", "fault": "I3 (T2) stacking fault on (0 0 0 1)", "series": ["The I3 (T2) stacking fault on (0 0 0 1) in wurtzite crystals", "Planar faults in wurtzite SiC"], "definition": "The energy is the excess over the perfect crystal, for each unit of the fault's area. A negative energy means that the faulted crystal lies below the perfect one.", "method": "r²SCAN, with plane waves and PAW, in a periodic cell of 40 atoms with no vacuum, and one fault in its 50 Å. The stacking defines the structure, so none was searched for. The atoms and the cell relaxed along the normal, keeping the threefold symmetry. The plane waves faded out smoothly about a cutoff of 390 eV, with Gaussian smearing of 0.01 eV, and energies are taken to zero width. It was relaxed on 9×9×1 k-points, and its energy is on 15×15×1. The DFT code's search for lower electronic states ran on each final structure, and included magnetic ones. HSE06, PBEsol and LDA repeated it as single points on r²SCAN's structures, at 390, 390 and 390 eV. The structures were scaled by 1.000 for PBEsol and 0.994 for LDA, which brings the pure host to that functional's own volume. HSE06 took the coarser mesh, and its energies add r²SCAN's change from that to the finer one. TASK gave band edges alone. There is no spin–orbit coupling, and no vibration or temperature. Neighbours are listed out to 2.30 Å, or to 1.22 times the nearest one's distance if that is more.", "known_errors": "Against measured intrinsic, I2 and single Shockley faults in 20 semiconductors, the median error was 10% (6 mJ/m²) in r²SCAN, 11% in HSE06, 18% in PBEsol and 29% in LDA. r²SCAN missed by a factor of 1.7 to 4.6 in ZnO, where it was low, and in GaN, InN, BeO, ZnS and ZnSe, where it was high. Other stackings' energies weren't checked. Cells half as long again moved 14 faults' energies by 1.2 mJ/m² (0.5%) on average, and at most by 9 (2.5%).", "fault_energy_mJ_per_m2": {"r2SCAN": -58.8, "HSE06": -46.3, "PBEsol": -50.0, "LDA": -53.3}, "agreement": "The methods agree on the sign. They span 12.5, or 24% of their mean size.", "band_edges": {"about": "These are one-electron levels of the repeated cell, with no exciton. Each shift is from the perfect crystal's edge, aligned by the atoms' potentials midway between faults, and a narrowing over the gap means that the bands overlap. r²SCAN looked for the edges at the crystal's valleys and along lines of the plane's zone, and the other functionals took its best k-points, which are in the cell's first two reciprocal vectors. A share is a level's within 8 Å of a fault's middle, where 30% of the atoms lie. A level that the fault binds weakly or repels depends on the faults' spacing, and on the field that their steps of potential leave between them. A shift away from the gap comes from the repetition, and a lone fault has none. Against 12 measured falls of an exciton's energy at stacking faults, HSE06's narrowing had a median error of 23% (0.03 eV). It was within 15% for six of seven faults in 4H-SiC and 78% too large for the (4,1) fault, and 31 to 52% too small in GaN, ZnO and GaAs. Other boundaries' levels weren't checked. Cells half as long again moved five narrowings by 0.02 eV (14%) on average, and more than doubled 3C-SiC's, which is polar.", "HSE06": {"perfect_gap_eV": 3.16, "narrowing_eV": -0.01, "last_filled_level": {"shift_eV": 0.035, "share_near_a_fault": 0.23, "k_in_the_plane": [0.0, 0.0]}, "first_empty_level": {"shift_eV": 0.044, "share_near_a_fault": 0.06, "k_in_the_plane": [0.333, -0.333]}}, "r2SCAN": {"perfect_gap_eV": 2.659, "narrowing_eV": -0.006, "last_filled_level": {"shift_eV": 0.036, "share_near_a_fault": 0.25, "k_in_the_plane": [0.0, 0.0]}, "first_empty_level": {"shift_eV": 0.042, "share_near_a_fault": 0.06, "k_in_the_plane": [0.333, -0.333]}}, "TASK": {"perfect_gap_eV": 3.053, "narrowing_eV": 0.0, "last_filled_level": {"shift_eV": 0.044, "share_near_a_fault": 0.26, "k_in_the_plane": [0.0, 0.0]}, "first_empty_level": {"shift_eV": 0.044, "share_near_a_fault": 0.06, "k_in_the_plane": [0.333, -0.333]}}, "agreement_on_the_narrowing": "Every method is within 0.01 of zero."}, "rise_in_an_electron's_potential_energy_across_the_fault_towards_the_cation_face_eV": {"r2SCAN": -0.253, "HSE06": -0.254, "PBEsol": -0.25, "LDA": -0.25}, "at_the_fault_r2SCAN": {"energy_for_each_cell_of_the_plane_meV": -30.1, "area_of_that_cell_ang2": 8.19, "on_the_coarser_mesh_mJ_per_m2": -58.8, "expansion_along_the_normal_ang": -0.018, "before_relaxing_mJ_per_m2": -56.5, "layers_by_cubic_or_hexagonal_stacking": "hhhhhhhhhchchhhhhhhh", "nearest_inequivalent_atoms": [{"element": "C", "height_ang": -4.09, "stacking": "hexagonal", "neighbours_ang": "3 Si at 1.881, 1 Si at 1.897", "bader_charge_e": -2.89}, {"element": "Si", "height_ang": -3.47, "stacking": "cubic", "neighbours_ang": "3 C at 1.881, 1 C at 1.892", "bader_charge_e": 2.9}, {"element": "C", "height_ang": -1.58, "stacking": "cubic", "neighbours_ang": "3 Si at 1.884, 1 Si at 1.892", "bader_charge_e": -2.9}, {"element": "Si", "height_ang": -0.95, "stacking": "hexagonal", "neighbours_ang": "3 C at 1.884, 1 C at 1.897", "bader_charge_e": 2.89}, {"element": "C", "height_ang": 0.95, "stacking": "hexagonal", "neighbours_ang": "3 Si at 1.881, 1 Si at 1.897", "bader_charge_e": -2.89}, {"element": "Si", "height_ang": 1.57, "stacking": "cubic", "neighbours_ang": "3 C at 1.881, 1 C at 1.892", "bader_charge_e": 2.9}, {"element": "C", "height_ang": 3.46, "stacking": "cubic", "neighbours_ang": "3 Si at 1.884, 1 Si at 1.892", "bader_charge_e": -2.9}, {"element": "Si", "height_ang": 4.09, "stacking": "hexagonal", "neighbours_ang": "3 C at 1.884, 1 C at 1.897", "bader_charge_e": 2.89}]}, "perfect_crystal_r2SCAN": {"space_group": "P6_3mc (186)", "unstrained_cell_to_which_the_indices_refer": {"a_ang": 3.075, "b_ang": 3.075, "c_ang": 5.048, "alpha": 90.0, "beta": 90.0, "gamma": 120.0}, "bulk_modulus_at_fixed_shape_and_sites_GPa": 227, "unstrained_gap_eV": 2.66, "atoms": [{"element": "C", "neighbours_ang": "3 Si at 1.883, 1 Si at 1.897", "bader_charge_e": -2.9}, {"element": "Si", "neighbours_ang": "3 C at 1.883, 1 C at 1.897", "bader_charge_e": 2.9}]}, "structure_r2SCAN": {"space_group": "P3m1 (156)", "cell_ang": [[3.075, 0.0, 0.0], [1.538, 2.663, 0.0], [0.0, 0.0, 50.464]], "atoms_ang": ["Si 0.000 0.000 0.009", "C 0.000 0.000 1.906", "Si 1.538 0.888 2.533", "C 1.538 0.888 4.430", "Si 0.000 0.000 5.058", "C 0.000 0.000 6.954", "Si 1.538 0.888 7.582", "C 1.538 0.888 9.478", "Si 0.000 0.000 10.106", "C 0.000 0.000 12.002", "Si 1.538 0.888 12.630", "C 1.538 0.888 14.526", "Si 0.000 0.000 15.154", "C 0.000 0.000 17.051", "Si 1.538 0.888 17.678", "C 1.538 0.888 19.575", "Si 0.000 0.000 20.202", "C 0.000 0.000 22.099", "Si 1.538 0.888 22.721", "C 1.538 0.888 24.613", "Si 3.075 1.776 25.241", "C 3.075 1.776 27.139", "Si 1.538 0.888 27.760", "C 1.538 0.888 29.652", "Si 0.000 0.000 30.281", "C 0.000 0.000 32.178", "Si 1.538 0.888 32.804", "C 1.538 0.888 34.701", "Si 0.000 0.000 35.329", "C 0.000 0.000 37.225", "Si 1.538 0.888 37.853", "C 1.538 0.888 39.749", "Si 0.000 0.000 40.377", "C 0.000 0.000 42.273", "Si 1.538 0.888 42.901", "C 1.538 0.888 44.798", "Si 0.000 0.000 45.425", "C 0.000 0.000 47.322", "Si 1.538 0.888 47.949", "C 1.538 0.888 49.846"]}, "run_times": ["r²SCAN relaxation of the perfect crystal, in the DFT code (4 atoms): 8 s on 8 vCPUs (AMD EPYC).", "r²SCAN relaxation of a fault, with single points of it and of the perfect crystal, in the DFT code (40 atoms): 90 s on 16 vCPUs (Intel Xeon 6975P-C).", "HSE06 single points on r²SCAN's structures, in the DFT code (40 atoms): 376 s on 16 vCPUs (Intel Xeon Platinum 8488C).", "PBEsol search for the perfect crystal's volume, in the DFT code (4 atoms): 11 s on 8 vCPUs (Intel Xeon).", "PBEsol single points on r²SCAN's structures, in the DFT code (40 atoms): 50 s on 16 vCPUs (Intel Xeon).", "LDA search for the perfect crystal's volume, in the DFT code (4 atoms): 10 s on 8 vCPUs (Intel Xeon).", "LDA single points on r²SCAN's structures, in the DFT code (40 atoms): 45 s on 16 vCPUs (Intel Xeon Platinum 8488C).", "TASK single points on r²SCAN's structures, in the DFT code (40 atoms): 76 s on 16 vCPUs (Intel Xeon)."]}